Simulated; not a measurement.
{"formula": "La2MgP2", "space_group": "P4/mbm", "property": "Bader charges", "method": {"name": "r²SCAN, with Bader's analysis of the density", "program": "our DFT code", "known_error": "In our tests on over 100 crystals, our DFT code's and VASP's mean charges of an element differed by 0.01 e in the median, and by about 0.3 e at most, in perchlorates, where our DFT code's match a calculation with all the electrons."}, "notes": ["A Bader charge is not an oxidation state: in a salt it's usually smaller, and in an alloy it also counts how the atoms share the space.", "Our own script averages the atoms' charges, and gives any maximum of the density on a bond between two like atoms of a non-metal or metalloid to those atoms.", "Electrons between the atoms, as in an electride, count as an atom's unless the density has a maximum there."], "values": {"mean_charges_e": {"La": 1.48, "Mg": 0.83, "P": -1.9}, "mean_basin_volumes_Å3": {"La": 22.5, "Mg": 16.1, "P": 30.5}}, "structure": {"cell": {"a": 7.778, "c": 4.039}, "sites": [["La", "4g", 0.1511, 0.6511, 0], ["Mg", "2b", 0, 0, 0.5], ["P", "4h", 0.3395, 0.8395, 0.5]], "relaxed_in": "r²SCAN", "starting_structure": "a calculated one from the Alexandria database"}, "ground_state": {"method": "r²SCAN", "program": "our DFT code", "energy_above_hull_meV_per_atom": 123, "magnetic_order": "none"}, "run_times": {"this_property": ["Our DFT code, r²SCAN single point with Bader charges (10 atoms, 350 k-points): 29 s on 4 vCPUs (Intel Xeon)."]}}